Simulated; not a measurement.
{"formula": "K3Y2BiO6", "space_group": "C2/m", "property": "spin–orbit splittings at the band edges", "method": {"name": "r²SCAN with spin–orbit coupling", "program": "dft", "known_error": "In our tests on 11 semiconductors with no atom heavier than tellurium, r²SCAN's split-off energies were typically 5% under the measured ones (in Carrier and Wei, arXiv:cond-mat/0403409), while its gaps are usually too narrow, and its spin splittings have had only one test against measurement (Sakano et al., arXiv:1205.3005)."}, "notes": ["The bands, and so the gap, were made self-consistent with spin–orbit coupling, with no atom moved.", "The crystal has an inversion, which with time reversal keeps every level twofold, so no band's spins are split.", "Coordinates of k are in the reciprocal axes of the conventional cell.", "The remaining notes are on the crystal's structure and ground state.", "With spin–orbit coupling a gap in r²SCAN is usually too narrow, so it needn't be nearer the real one than the gap without."], "values": {"r²SCAN_gap_without_the_coupling_eV": 3.61, "r²SCAN_gap_with_the_coupling_eV": 3.19, "valence_top_at": "near k = (0, 0.46, 0.5)", "conduction_bottom_at": "zone-boundary point k = (0.5, 0.5, 0)", "valence_spin_splitting_meV": 0, "valence_spin_splitting_coefficient_α_eV_Å": 0, "conduction_spin_splitting_meV": 0, "conduction_spin_splitting_coefficient_α_eV_Å": 0}, "structure": {"cell": {"a": 6.061, "b": 10.497, "c": 6.522, "beta": 108.06}, "sites": [["K", "2a", 0, 0, 0], ["K", "4g", 0, 0.3356, 0], ["Y", "4h", 0, 0.1668, 0.5], ["Bi", "2d", 0, 0.5, 0.5], ["O", "4i", 0.2163, 0, 0.6912], ["O", "8j", 0.2376, 0.3262, 0.6915]], "relaxed_in": "r²SCAN", "starting_structure": "a calculated one from the Alexandria database"}, "ground_state": {"method": "r²SCAN", "program": "dft", "energy_above_hull_meV_per_atom": 25, "magnetic_order": "none"}, "notes_on_the_results": {"notes": ["Without the coupling, neither edge is a threefold level that lies clear of the other bands, so no split-off energy is given.", "The remaining notes are on the crystal's structure and ground state.", "Without spin–orbit coupling, a wide gap in r²SCAN of an oxide of Bi is typically within about 10% of the measured edge of absorption."]}, "run_times": {"this_property": ["r²SCAN+SOC single point with band energies (12 atoms, 48 k-points, with a search for the band edges over many further k-points): 16 s on 16 vCPUs (Intel Xeon)."]}}